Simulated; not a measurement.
{"formula": "Ru2HfSi", "space_group": "Fm-3m", "property": "point defect", "of": {"defect": "Ga on Si's site"}, "method": {"name": "HSE06 supercell at one k-point, with the atoms held where r²SCAN left them after a search in PBEsol, and corrected for its size", "program": "VASP 6.6.1, with our DFT code for the band gap and the permittivities, and pydefect 0.10.1 for the correction"}, "notes": ["Charges from +1 to −1 were calculated, in a supercell of 52 atoms whose images lie 9.7 Å apart. There, at one mean-value k-point, away from Γ, VASP relaxed eight defect structures with PBEsol, and then, with r²SCAN, the best at each charge that the defect held. A relaxation stops, often at its first step in the second functional, once it is predicted to gain under 4 meV more in the first or 8 meV in the second, and that gain is counted. One that runs out of steps may have up to 50 meV left. The size correction (after Kumagai and Oba) uses a static permittivity of 54. Across a direct gap of only 0.43 eV that permittivity may be too large, and so the correction too small.", "This method can miss carriers that trap themselves on low-spin Co in its oxides, so it may miss one on Ru here, and a shallow level may in truth be deep.", "Only the nearest neighbours are listed, so longer bonds may be left out.", "A shallow level's depth isn't the hybrid's own, since the model takes its mass and permittivity from the study in r²SCAN.", "The remaining notes are on the crystal's structure and ground state.", "In an intermetallic compound, boride, carbide or silicide of a transition metal, the gap in r²SCAN can be too wide as well as too narrow."], "caution": "Some of these results are doubtful; see the notes after them.", "structure": {"cell": {"a": 6.146}, "sites": [["Ru", "8c", 0.25, 0.25, 0.25], ["Hf", "4a", 0, 0, 0], ["Si", "4b", 0.5, 0.5, 0.5]], "relaxed_in": "r²SCAN", "starting_structure": "a calculated one from the Open Quantum Materials Database"}, "values": {"host_band_gap_eV": 0.84, "stable_charges": [0, -1], "transition_levels": [{"charges": "0/-1", "above_valence_band_eV": 0.0, "below_conduction_band_eV": 0.84, "kind": "shallow acceptor"}]}, "ground_state": {"method": "r²SCAN", "program": "our DFT code", "energy_above_hull_meV_per_atom": 0, "magnetic_order": "none"}, "notes_on_the_results": {"notes": ["VASP then ran HSE06 on two of the defect's structures and on the perfect cell, with the atoms held. Those are the states that were stable in r²SCAN or might become so, and the hybrid hasn't tested any other charge. The valence-band top is the perfect cell's highest level, moved by r²SCAN's step from its k-point to the true top, and the gap of 0.8 eV is HSE06's by our DFT code. These values leave out spin–orbit coupling, which narrows the ground state's gap by 0.04 eV.", "As the Fermi level rises through the gap, the defect's charge goes from 0 to −1. (0/−1) is shallow: no deeper state of its hole was found, and a hydrogen-like model with a calculated band mass of 0.22 free-electron masses binds it by under 0.01 eV. No positive state was found to be stable in the gap.", "Counting from the valence-band top, the study from r²SCAN's energies, in the same gap, has (0/−1) shallow, under 0.01 eV from the valence-band top by a hydrogen-like model.", "At a charge of −1, it has 8 Ru at 2.70 Å and 6 Hf at 3.06 Å, where Si had 8 Ru at 2.66 Å and 6 Hf at 3.07 Å.", "In HSE06 some of the charge is in a band at a charge of 0, so that state is left out.", "These further numbers aren't settled. A state at a charge of 0 isn't counted, since some of the charge is in a band. If it is counted, then by HSE06's own states, at 0 and −1, (0/−1) lies 0.60 eV inside the valence band. The energy of so spread a hole depends on the cell. At its one k-point, the perfect crystal's highest filled level lies 0.84 eV below the valence-band top, and the hole gains up to 0.17 eV by exchange with itself."], "on_the_method": {"known_error": "Only two deep acceptors' levels were checked, which were 0.06 and 0.13 eV deeper than measured."}}, "run_times": {"this_property": ["Our DFT code, r²SCAN single point (4 atoms, 6×6×6 k-mesh): 5 s on 4 vCPUs (Intel Xeon).", "Our DFT code, HSE06 single point (4 atoms, 6×6×6 k-mesh): 8 s on 16 vCPUs (Intel Xeon).", "Our DFT code, r²SCAN single point with band energies (4 atoms, 7×7×7 k-mesh, bands at 4 k-points): 5 s on 4 vCPUs (Intel Xeon).", "Our DFT code, r²SCAN DFPT Γ-point phonons, permittivity and Born charges with their ground state (4 atoms, 9×9×9 k-mesh, 14×14×14 k-mesh for the density and further k-points of its own for the field's response): 35 s on 4 vCPUs (AMD EPYC).", "pydefect, finite-size charge corrections, 8 runs: 2 s each on 4 vCPUs (AMD EPYC), summing to 16 s.", "Its runs, timed or not, include those on the perfect crystal, and the semilocal search for the defect's structures."]}}